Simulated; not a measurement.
{"formula": "AsPS3", "space_group": "Ima2", "property": "refractive index and optical absorption", "method": {"name": "r²SCAN+rVV10 by independent particles, moved to HSE06's gap, without excitons, local fields, phonons or spin–orbit coupling", "program": "dft", "known_error": "In our tests on 54 crystals with direct gaps over 1.2 eV, it missed the refractive index measured below the gap by 3% on average, while Abbe numbers were about a quarter too high, and absorption near the edge was often only half the measured."}, "notes": ["Local fields would lower the index and the absorption most for light polarised perpendicular to its chains.", "The onsets share the error of HSE06's gap. In our tests on 150 semiconductors to which it gave 1 to 4 eV, HSE06 missed the measured gap by 0.3 eV on average, and was up to about 1 eV too narrow in ionic ones.", "Coordinates of k are in the reciprocal axes of the conventional cell.", "The remaining notes are on the crystal's structure and ground state.", "The gap in r²SCAN+rVV10 is typically 20 to 30% too narrow, by our tests."], "values": {"refractive_index_at_long_wavelengths": 2.37, "electronic_permittivity": 5.64, "refractive_index_at_589_nm": 2.55, "refractive_index_at_589_nm_by_polarisation": {"along a": 2.68, "along b": 2.42, "along c": 2.53}, "birefringence_at_long_wavelengths": 0.255, "birefringence_at_589_nm": 0.26, "abbe_number": null, "onset_of_direct_absorption_at_1_per_μm_eV": 2.78, "onset_above_band_gap_eV": 0.23, "onset_of_direct_absorption_at_10_per_μm_eV": 3.33, "direct_absorption_at_589_nm_per_μm": 0, "efficiency_of_an_ideal_solar_cell_0.5_μm_thick_by_direct_absorption_percent": 7.3}, "structure": {"cell": {"a": 6.319, "b": 7.033, "c": 12.229}, "sites": [["As", "4b", 0.25, 0.1797, 0], ["P", "4b", 0.25, 0.6672, 0.4755], ["S", "4b", 0.25, 0.7817, 0.6202], ["S", "8c", -0.0005, 0.7413, 0.3709]], "relaxed_in": "r²SCAN+rVV10", "starting_structure": "a calculated one from the Alexandria database"}, "ground_state": {"method": "r²SCAN+rVV10", "program": "dft", "energy_above_hull_meV_per_atom": 103, "magnetic_order": "none"}, "notes_on_the_results": {"notes": ["Every transition is moved up by 0.62 eV, which makes the least direct gap 2.66 eV, as in HSE06. The band gap in HSE06 is 2.55 eV, and without phonons nothing is absorbed between the two.", "The transition across r²SCAN+rVV10's least direct gap, at a point near k = (0.36, 0.13, 0), is weak: its Kane energy 2|p|²/m is 0.04 eV, as a mean over polarisations (0.00 along a, 0.13 along b and 0.01 along c). The first transition at that point whose mean Kane energy is 1 eV or more lies 1.64 eV higher.", "Some polarisation reaches 1 per μm at 2.68 eV, and at 2.90 eV all of them do, a spread of 0.22 eV. By axis, it is first reached at 2.90 eV along a, 2.68 eV along b and 2.77 eV along c.", "Up to 10 eV, the mean ε₂, smoothed by 0.1 eV, has peaks of 6.3 at 4.4 eV, 7.3 at 5.8 eV, 7.5 at 6.5 eV and 6.5 at 8.8 eV.", "The mean index rises by 0.1746 from 656 to 486 nm, for an Abbe number of 8.9, which doesn't count, since the crystal absorbs at or near those wavelengths.", "Sunlight (AM1.5G) offers 5.6 mA/cm² above the band gap of 2.55 eV, of which a film 500 nm thick on a mirror, with no reflection at its front, absorbs 3.6 by direct transitions. With only the radiative loss of a perfect absorber with that gap, a film's efficiency would be 7.3%."]}, "run_times": {"this_property": ["HSE06 single point with band energies (10 atoms, 32 k-points, bands at 8 k-points): 20 s on 16 vCPUs (AMD EPYC).", "r²SCAN+rVV10 single point with independent-particle optics (10 atoms, 72 k-points, 36-point k-mesh for the optics, 87 bands, k·p interpolation between the k-points): 45 s on 4 vCPUs (AMD EPYC).", "r²SCAN+rVV10 single point with independent-particle optics (10 atoms, 72 k-points, 1 k-point for the optics, 19 empty bands): 43 s on 4 vCPUs (AMD EPYC).", "Together these used 11 vCPU-minutes."]}}